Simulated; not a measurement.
{"formula": "BaAg(SO4)2", "space_group": "C2/m", "property": "band gap", "method": {"name": "HSE06, without phonons or spin–orbit coupling", "program": "dft", "known_error": "We have no test on such magnets, and in our tests on 44 magnetic insulators of 3d metals HSE06 missed the measured gap by 0.7 eV on average."}, "notes": ["Whether the gap is direct is judged in the zone of the magnetic cell, which is twice as large as the crystal's primitive cell and folds its bands.", "The remaining notes are on the crystal's structure and ground state.", "r²SCAN can choose the wrong magnetic order, or give one to a crystal that really has none."], "values": {"band_gap_eV": 2.23, "gap_type": "indirect", "least_direct_gap_eV": 2.28, "sizes_of_the_largest_moments_within_atomic_spheres_μB": {"Ag": 0.57}}, "structure": {"cell": {"a": 8.626, "b": 5.254, "c": 8.009, "beta": 92.51}, "sites": [["Ag", "2a", 0, 0, 0], ["Ba", "2c", 0, 0, 0.5], ["S", "4i", 0.3878, 0, 0.7776], ["O", "4i", 0.276, 0, 0.9053], ["O", "4i", 0.321, 0, 0.6029], ["O", "8j", 0.0087, 0.2694, 0.2082]], "relaxed_in": "r²SCAN", "starting_structure": "a calculated one, made by putting other elements into a structure from the Materials Project or the Crystallography Open Database and relaxing it with the learned potential PET-OMat"}, "ground_state": {"method": "r²SCAN", "program": "dft", "energy_above_hull_meV_per_atom": 43, "band_gap_eV": 0.87, "magnetic_order": "antiferromagnetic"}, "run_times": {"this_property": ["HSE06 single point with band energies (24 atoms, 24 k-points, bands at 8 k-points, spin-polarised): 77 s on 16 vCPUs (AMD EPYC)."]}}